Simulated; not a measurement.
{"formula": "Mg3Hf2ZrN6", "space_group": "C2/m", "property": "Bader charges", "method": {"name": "r²SCAN, with Bader's analysis of the density", "program": "our DFT code", "known_error": "In our tests on over 100 crystals, our DFT code's and VASP's mean charges of an element differed by 0.01 e in the median, and by about 0.3 e at most, in perchlorates, where our DFT code's match a calculation with all the electrons."}, "notes": ["A Bader charge is not an oxidation state: in a salt it's usually smaller, and in an alloy it also counts how the atoms share the space.", "Our own script averages the atoms' charges, and gives any maximum of the density on a bond between two like atoms of a non-metal or metalloid to those atoms.", "The values leave out spin–orbit coupling.", "The remaining notes are on the crystal's structure and ground state.", "The gap in r²SCAN is typically 20 to 30% too narrow, by our tests."], "structure": {"cell": {"a": 5.529, "b": 9.576, "c": 5.443, "beta": 109.79}, "sites": [["Mg", "2a", 0, 0, 0], ["Mg", "4g", 0, 0.333, 0], ["Hf", "4h", 0, 0.1667, 0.5], ["Zr", "2d", 0, 0.5, 0.5], ["N", "4i", 0.2437, 0, 0.7377], ["N", "8j", 0.2468, 0.3322, 0.7372]], "relaxed_in": "r²SCAN", "starting_structure": "a calculated one from the Alexandria database"}, "values": {"mean_charges_e": {"Mg": 1.72, "Hf": 2.37, "Zr": 2.33, "N": -2.04}, "mean_basin_volumes_Å3": {"Mg": 4.9, "Hf": 10.2, "Zr": 10.3, "N": 15.0}}, "ground_state": {"method": "r²SCAN", "program": "our DFT code", "energy_above_hull_meV_per_atom": 13, "magnetic_order": "none"}, "run_times": {"this_property": ["Our DFT code, r²SCAN single point with Bader charges (12 atoms, 288 k-points): 24 s on 4 vCPUs (AMD EPYC)."]}}